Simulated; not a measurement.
{"formula": "Sc5Bi", "space_group": "Cmmm", "property": "electric field gradients and quadrupole couplings", "method": {"name": "r²SCAN", "program": "dft", "known_error": "In our tests on 74 crystals, none a known magnet or with a U, 83 quadrupole couplings lay typically 10% from the measured ones, but small ones can be far off, and in four salts with nearly degenerate d orbitals Fe's Mössbauer splittings were mostly 1.6 to 3 times too large."}, "notes": ["The gradients are for atoms at rest. Vzz is the tensor's principal value of largest size. A coupling is the size of eQVzz/h, for the isotope's tabulated quadrupole moment Q (Stone, IAEA, INDC(NDS)-0833, 2021, and for Bi arXiv:2503.19488). A site's number counts its element's sites in the structure's order. The gradients are calculated with harder PAW data than usual, which can change the gradients at elements other than Bi by about a tenth.", "Spin–orbit coupling is left out, which can move the gradients at and beside Bi. In our tests it moved some heavy elements' by next to nothing, and Bi's in Bi₂Se₃ by over half.", "The gradients are those of the magnetic state, whose order, uneven filling of the orbitals or slight distortion can give a site a gradient or an asymmetry that the structure's symmetry forbids. Where it makes a site's atoms differ, the largest is given. An NQR line leaves out the hyperfine field of that order, which would split it.", "The remaining notes are on the crystal's structure and ground state.", "r²SCAN can give a metal moments that are too large, or that the real one lacks, and can choose the wrong order."], "caution": "Some of these results are doubtful; see the notes after them.", "values": {"sites": {"Sc1": {"Vzz_1e21_V_per_m2": -5.04, "asymmetry": 0.0, "isotope": "45Sc", "quadrupole_coupling_size_MHz": 26.8, "highest_NQR_line_MHz": 5.75}, "Sc2": {"Vzz_1e21_V_per_m2": -1.56, "asymmetry": 0.98, "isotope": "45Sc", "quadrupole_coupling_size_MHz": 8.31, "highest_NQR_line_MHz": 1.6}, "Sc3": {"Vzz_1e21_V_per_m2": 1.63, "asymmetry": 0.21, "isotope": "45Sc", "quadrupole_coupling_size_MHz": 8.69, "highest_NQR_line_MHz": 1.85}, "Bi": {"Vzz_1e21_V_per_m2": 12.6, "asymmetry": 0.13, "Vzz_axis": "along b", "isotope": "209Bi", "quadrupole_coupling_size_MHz": 129, "highest_NQR_line_MHz": 21.5}}}, "structure": {"cell": {"a": 4.495, "b": 14.646, "c": 4.439}, "sites": [["Sc", "2a", 0, 0, 0], ["Sc", "4i", 0, 0.3306, 0], ["Sc", "4j", 0, 0.1673, 0.5], ["Bi", "2c", 0.5, 0, 0.5]], "relaxed_in": "r²SCAN", "starting_structure": "a calculated one from the Alexandria database"}, "ground_state": {"method": "r²SCAN", "program": "dft", "energy_above_hull_meV_per_atom": 76, "magnetic_order": "ferromagnetic"}, "notes_on_the_results": {"notes": ["By Löwdin's projections, Bi's p orbital along the axis of Vzz holds 1.34 electrons, and the two across it 1.37 each on average. These counts move charge from anions to cations, so they compare only between sites with like neighbours, and to about 0.03 electron. In our tests an imbalance of under 0.2 electron followed the gradient poorly.", "At Sc1, Sc2 and Sc3, a coarser mesh of k-points may change the gradient by up to a quarter, or by 0.04 × 10²¹ V/m² where it is small.", "Where the asymmetry is near 1, Vzz's sign and axis say little."]}, "run_times": {"this_property": ["r²SCAN single point with electric field gradients, 2 runs (6 atoms, spin-polarised, 800 eV cutoff): 89 s (1,344 k-points) and 2.2 min (2,592 k-points) on 16 vCPUs (AMD EPYC).", "r²SCAN single point (6 atoms, 648 k-points, spin-polarised): 23 s on 16 vCPUs (AMD EPYC).", "Together these used 65 vCPU-minutes."]}}